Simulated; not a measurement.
{"formula": "LiFe2I2Br6", "space_group": "P-1", "property": "altermagnetism and spin splitting", "method": {"name": "r²SCAN+U+rVV10 (U = 2.5 eV on Fe)", "program": "dft", "known_error": "Its classing of a given order agreed with a second analysis for all 137 antiferromagnets in our tests, so it is as sure as the calculated order and structure."}, "notes": ["These values belong to the calculated collinear order, which may well not be the real one, and another order would have others.", "The values leave out spin–orbit coupling.", "The remaining notes are on the crystal's structure and ground state.", "In our tests on five chlorides and bromides, the gap in r²SCAN with a U was up to 1.5 eV too narrow.", "r²SCAN+U+rVV10 can choose the wrong magnetic order, or give one to a crystal that really has none."], "caution": "The crystal's structure or ground state is in some doubt; see the notes after the results.", "structure": {"cell": {"a": 6.636, "b": 6.645, "c": 9.805, "alpha": 90.75, "beta": 91.72, "gamma": 119.94}, "sites": [["Li", "1a", 0, 0, 0], ["Fe", "2i", 0.3546, 0.6784, 0.2297], ["I", "2i", 0.3821, 0.6592, 0.4956], ["Br", "2i", 0.0114, 0.6815, 0.1758], ["Br", "2i", 0.313, 0.9806, 0.831], ["Br", "2i", 0.3478, 0.3406, 0.1532]], "relaxed_in": "r²SCAN+U+rVV10 (U = 2.5 eV on Fe)", "starting_structure": "a calculated one from the Alexandria database"}, "values": {"is_altermagnet": false, "largest_spin_moment_within_a_sphere_μB": 3.84}, "ground_state": {"method": "r²SCAN+U+rVV10", "program": "dft", "energy_above_hull_meV_per_atom": 138, "magnetic_order": "antiferromagnetic"}, "notes_on_the_results": {"notes": ["In the calculated order, spins are parallel out to 5.92 Å, and opposed in all of the Fe–Fe pairs at 5.95 Å and in none at 6.38 Å. The real crystal's pattern can be another.", "It isn't an altermagnet, since a translation takes one spin's atoms to the other's, which makes the two spins' bands the same at every k-point. None of the orders that were searched is one.", "The remaining notes are on the crystal's structure and ground state.", "The crystal's relaxation began in space group P-3 with 11 atoms in the primitive cell, and didn't keep that symmetry.", "The pattern of the opposed spins is in doubt, since the order that was lowest in rougher runs seems to lack a change of structure by which the ground state gained.", "Against the structure on which the magnetic orders were first compared, the lowest one's relaxation strains the crystal by up to 2.6% and shifts atoms by up to 0.35 Å."]}}